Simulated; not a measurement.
{"formula": "CaCd2As2", "space_group": "P-3m1", "property": "lattice thermal conductivity", "of": {"temperature_K": 600}, "method": {"name": "the phonons' Boltzmann equation with three-phonon, four-phonon and isotope scattering, and wave-like tunnelling between branches, on forces from r²SCAN", "program": "The DFT code, phono3py 4.13 and FourPhonon 1.3, with our own scripts for the force constants", "known_error": "In our tests near 300 K, some in PBEsol, crystals that were too anharmonic for this method or had imaginary modes came out at 0.3 to 4 times the measured value."}, "notes": ["Wavevectors q are in the reciprocal axes of the conventional cell."], "caution": "Some of these results are doubtful; see the notes after them.", "values": {"conductivity_W_per_m_K": null}, "structure": {"cell": {"a": 4.408, "c": 7.197}, "sites": [["Ca", "1a", 0, 0, 0], ["Cd", "2d", "1/3", "2/3", 0.3661], ["As", "2d", "1/3", "2/3", 0.7625]], "relaxed_in": "r²SCAN", "starting_structure": "a measured one from the Crystallography Open Database"}, "ground_state": {"method": "r²SCAN", "program": "dft", "energy_above_hull_meV_per_atom": 0, "magnetic_order": "none"}, "notes_on_the_results": {"notes": ["The conductivity isn't settled, since in displacements as large as thermal motion's at 600 K the cubic forces are 33.1% of the harmonic ones, and we trust force constants of the lattice at rest only up to 30%. The fitted force constants give no imaginary phonon.", "Its phonons' widths are on average 8.5% of their frequencies, where we trust this perturbation theory only up to 8%. The solution itself came to 1.18 W/(m K), as a mean over directions. That and the figures below may be far off, and count as no values. In our tests, crystals that were too anharmonic mostly came out at 0.4 to 0.9 times their measured conductivities, but CuI at 4 times. The force constants were fitted to the forces in 114 randomly displaced supercells, with Born charges found by perturbation theory with r²SCAN.", "By direction, the solution came to 1.26 W/(m K) in the plane of a and b, and 1.03 along c.", "The heat capacity is 1.69 MJ/(m³ K). In displacements as large as classical thermal motion's, the cubic forces are 33% of the harmonic ones. The strongest bonds set that figure, which says little of a loosely held atom. Over all the modes, most of which carry little heat, the phonons' widths are on average 8.5% of their frequencies. Four-phonon collisions make 14% of the scattering of those that carry the heat.", "Half of the heat is carried by phonons below 36 cm⁻¹, and nine tenths below 82, in a spectrum that reaches 219 and whose widest gap runs from 97 to 122. Half is carried by free paths of over 19 nm, in modes that hold 0.50% of the heat capacity. Half is carried by phonons that are faster than 2.2 km/s, and half by those that live longer than 7.4 ps. These medians follow whichever modes still carry the heat, so more scattering can raise them.", "By frequency, in steps of 20 cm⁻¹ from zero, the shares of the heat are 23, 33, 25, 9, 2, 0, 2, 2 and 3%, with 2% above 180. By branch, counted from the lowest at each wavevector, the first 6 carry 24, 29, 30, 4, 3 and 1%, and the other 9 together 8%.", "These are the 8 modes with the largest shares of the heat on this mesh of 2,601 wavevectors, each with its number of equivalent wavevectors, its frequency, speed and lifetime, and their joint share: branch 3 at q = (1/17, 0, 0), ×6, 22 cm⁻¹, 4.2 km/s, 28 ps, 6.8%; branch 2 at q = (1/17, 0, 0), ×6, 13 cm⁻¹, 2.4 km/s, 58 ps, 4.5%; branch 1 at q = (1/17, 0, 1/9), ×6, 17 cm⁻¹, 2.2 km/s, 66 ps, 4.1%; branch 2 at q = (1/17, 0, 1/9), ×6, 17 cm⁻¹, 2.3 km/s, 61 ps, 3.9%; branch 3 at q = (0, 1/17, 1/9), ×6, 29 cm⁻¹, 3.9 km/s, 16 ps, 3.0%; branch 2 at q = (0, 1/17, 1/9), ×6, 18 cm⁻¹, 2.3 km/s, 43 ps, 2.8%; branch 3 at q = (0, 0, 1/9), ×2, 20 cm⁻¹, 3.8 km/s, 38 ps, 2.8%; branch 1 at q = (1/17, 0, 0), ×6, 12 cm⁻¹, 2.3 km/s, 30 ps, 2.2%. The modes nearest Γ also stand for the longer waves that the mesh misses, so their shares, and those of the lowest frequencies, depend on the mesh.", "It would be 16% higher without four-phonon scattering, the same with one isotope of each element, and 1% lower by relaxation times, which treat every collision as resisting the flow. Tunnelling between modes gives 14% of it, or 0.17 W/(m K), which is left out of the shares of the heat above. Our own correction for the longest sound waves, which phono3py's mesh samples poorly, gives 12% of the conductivity. In grains of 100 nm, whose walls scatter every phonon, it is 0.91 W/(m K), or 77% as much. That includes 0.17 W/(m K) of tunnelling, which was calculated again with the walls' scattering added to the modes' widths. Of the heat in those grains, tunnelling aside, half is carried below 43 cm⁻¹ and nine tenths below 136, and the lowest three branches carry 78%. With tunnelling, the conductivity within such a grain is 0.99 W/(m K) along a, 0.99 along b and 0.76 along c. Tunnelling isn't calculated again for the mean values without four-phonon scattering and with one isotope of each element, but is held at 0.17 W/(m K).", "By the fitted force constants, the lowest optical mode at Γ is 64 cm⁻¹, moving the atoms mostly perpendicular to c, with 66% of its kinetic energy on Cd and 34% on As; and the lowest mode of the waves that double the cell, at A, is 42 cm⁻¹, moving the atoms mostly perpendicular to c, with 49% of its kinetic energy on Cd, 38% on As and 13% on Ca. A mode can be low because its atoms are heavy, so these shares needn't show which atom is held most loosely.", "At 600 K its phonons are strongly damped. Heat then also shifts their frequencies, which is left out, and can change the value by a third or more.", "A separate calculation of its harmonic spectrum, by frozen waves, found no imaginary mode at its own wavevectors.", "The remaining notes are on the crystal's structure and ground state.", "At its size, the gap in r²SCAN is typically 20 to 40% too narrow, by our tests, and can be under half the real one."]}, "run_times": {"this_property": ["Drawing of randomly displaced supercells: 1 s on 4 vCPUs (AMD EPYC).", "r²SCAN single point, 112 runs: from 14 s (20 atoms, 2×2×2 k-mesh) to 46 s (30 atoms, 12 k-points) on 4 vCPUs (AMD EPYC), summing to 47 min.", "r²SCAN single point, 6 runs (30 atoms): from 13 s (16 k-points) to 28 s (3×3×3 k-mesh) on 16 vCPUs (AMD EPYC), summing to 2.2 min.", "r²SCAN DFPT permittivity and Born charges with their ground state (5 atoms, 450 k-points, further k-points of its own for the field's response): 26 s on 16 vCPUs (AMD EPYC).", "phono3py and FourPhonon, phonon Boltzmann transport with three-phonon scattering and randomly sampled four-phonon processes, after a fit of force constants to given forces (5 atoms, 2,601 three-phonon q-points): 2.8 min on 16 vCPUs (AMD EPYC).", "Together these used 4.6 vCPU-hours."]}}